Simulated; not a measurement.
{"material": "amorphous Ge₅Se₄₈Te₄₇", "nominal_atomic_percent": {"Ge": 5.0, "Se": 48.0, "Te": 47.0}, "how_its_cells_were_made": "A learned potential (a NEP) cooled 6 melts of about 100 atoms (starting temperature 1200 K) at 0.7 K/ps, under 0.3 GPa, and another, PET-MAD, annealed them. VASP, in r²SCAN+rVV10 without spin, then relaxed each glass's atoms and volume at 0 K. The melts were cooled under a load, which was chosen to bring six trial glasses near their measured densities. So fast a quench leaves more disorder than a real glass has, and the composition may really crystallise or unmix.", "cells": 6, "density": {"method": "The volume that VASP's r²SCAN+rVV10 gave after the learned potential's quench.", "known_error": "It was about 4% under the measured density in 32 chalcogenide glasses and films.", "g_per_cm3": 5.04}, "thermal_conductivity": {"method": "Calculated by the harmonic theory of Allen and Feldman, in r²SCAN+rVV10 without spin, by our plane-wave PAW DFT code. That relaxed each cell's atoms again at its volume, to 0.003 eV/Å, and found its force constants by perturbation theory, at 300 eV and Γ. They were interpolated to 4×4×4 wavevectors, with the long-ranged forces of the Born charges. Those forces are left out in cells 1, 3, 4 and 6, where the filled and empty levels at that k-point, which may be a defect's, lie within 0.5 eV, and the levels there are smeared by 0.05 eV. A mode's diffusivity sums its couplings to the others by the heat flux, and we gave that sum's delta function a Gaussian's standard deviation of 0.28 to 0.3 meV, which is four spacings of the lower half of the modes. The modes have Bose–Einstein statistics, and the structure is frozen at every temperature. Anharmonicity, the long free paths of sound waves, any electrons' heat and a film's interfaces are left out.", "known_error": "It usually reads low, and it failed its check on changes. For about 35 chalcogenide glasses and films at room temperature, it gave a median of about 0.75 of the measured value, and 0.6 to 1.15 for eight in ten. Most bulk selenides read about 0.7, as did Ge₂Sb₂Te₅, the best-measured film, while one laboratory's films and two Te-rich glasses mostly read high. It followed the changes among bulk Ge–Ga–Se glasses, but among like tellurides it did worse than assuming none. Other temperatures are unchecked, and many such glasses soften or crystallise below 600 K.", "numerical_tests": "In tests on about ten chalcogenide cells, another k-point moved the value at 300 K by up to 4%, and the recommended 500 eV by about 1% at most. Leaving out the Born charges' forces lowered it by 2 to 6%. VASP's force constants, with our own sum, gave 7% more in one cell. Twice the atoms moved GeSe₂'s by −1 ± 3%.", "cautions": ["Some of these results are doubtful; see the notes after them."], "at_300_k_w_per_m_k": 0.132, "its_standard_error_over_the_cells": 0.003, "by_cell_at_300_k_w_per_m_k": {"1": 0.127, "2": 0.13, "3": 0.142, "4": 0.137, "5": 0.129, "6": 0.125}, "thermal_diffusivity_at_300_k_mm2_per_s": 0.11, "by_temperature_w_per_m_k": {"100 K": 0.125, "150 K": 0.129, "200 K": 0.131, "250 K": 0.131, "300 K": 0.132, "400 K": 0.132, "500 K": 0.132, "600 K": 0.133}, "notes_on_the_results": {"cautions": ["In cells 2, 3 and 6, some interpolated modes away from Γ are imaginary, and are left out."]}}, "minimum_thermal_conductivity": {"method": "Cahill and Pohl's formula, for comparison, with the speeds of sound from Voigt's averages of VASP's r²SCAN+rVV10 elastic constants. For those a learned potential proposed how the ions follow a strain.", "known_error": "It reads high. For about 35 chalcogenides, the value at 300 K was a median 1.3 times the measured one, and 1.1 to 2.1 for eight in ten. Such cells' Young's moduli average about 14% under the measured ones, so the speeds are probably a little low.", "longitudinal_and_transverse_speeds_km_per_s": [2.1, 1.12], "at_300_k_w_per_m_k": 0.23, "at_high_temperature_w_per_m_k": 0.23}, "thermodynamics": {"method": "Our harmonic sums over the same r²SCAN+rVV10 modes of our DFT code, at constant volume.", "known_error": "They weren't checked against measurements. They leave out anharmonicity, expansion, the glass transition and the configurational entropy.", "heat_capacity_j_per_g_k": {"100 K": 0.193, "150 K": 0.218, "200 K": 0.229, "250 K": 0.234, "300 K": 0.238, "400 K": 0.241, "500 K": 0.243, "600 K": 0.244}, "vibrational_entropy_at_300_k_j_per_k_and_mole_of_atoms": 47.6, "zero_point_energy_mev_per_atom": 20.6}, "vibrations": {"method": "Our sums over the same harmonic r²SCAN+rVV10 modes and Allen–Feldman diffusivities of our DFT code, with the cells pooled. A participation ratio is 1 where all atoms share a mode's energy equally.", "known_error": "They weren't checked against measurements. In four cells of various glasses, VASP's wavenumbers agreed within about 5 cm⁻¹ (root mean square). So small a cell describes the lowest band poorly, and overstates a localised mode's participation ratio.", "columns": ["per cent of the modes", "their mean diffusivity in mm²/s", "per cent of the conductivity at 300 K", "their mean participation ratio at Γ", "per cent of the infrared intensity at Γ, by the Born charges of cells 2 and 5"], "by_wavenumber_per_cm": {"0 to 20": [4.3, 0.397, 16.1, 0.43, 1.1], "20 to 40": [12.6, 0.242, 28.5, 0.47, 4.0], "40 to 60": [14.3, 0.174, 23.2, 0.47, 6.0], "60 to 80": [13.7, 0.127, 16.2, 0.43, 9.3], "80 to 100": [11.5, 0.083, 8.9, 0.35, 8.1], "100 to 120": [7.1, 0.038, 2.4, 0.22, 6.3], "120 to 140": [4.0, 0.04, 1.5, 0.11, 14.7], "140 to 160": [4.5, 0.02, 0.8, 0.08, 13.1], "160 to 180": [6.1, 0.019, 1.0, 0.11, 8.9], "180 to 200": [6.0, 0.013, 0.7, 0.08, 6.4], "200 to 220": [5.9, 0.008, 0.4, 0.06, 4.0], "220 to 240": [3.5, 0.003, 0.1, 0.04, 5.6], "240 to 260": [2.4, 0.005, 0.1, 0.05, 3.8], "260 to 280": [2.3, 0.003, 0.1, 0.04, 4.3], "280 to 300": [1.6, 0.001, 0.0, 0.03, 4.4], "300 to 320": [0.1, 0.0, 0.0, 0.04, 0.0]}}, "run_times": ["r²SCAN+rVV10 relaxation, perturbation theory and Allen–Feldman sums in our DFT code, 4 runs (100 atoms): 3,139 to 3,446 s each on 16 vCPUs (AMD EPYC).", "r²SCAN+rVV10 relaxation, perturbation theory with a field and Allen–Feldman sums in our DFT code, 2 runs (100 atoms): 3,179 to 3,510 s each on 16 vCPUs (AMD EPYC)."]}